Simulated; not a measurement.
{"material": "In₀.₄₃₇₅Ga₀.₅₆₂₅Sb/MgTe on CdSe₀.₂₅Te₀.₇₅(110)", "family": "junctions between semiconductors of different families", "design": {"substrate": "CdSe0.25Te0.75", "face": "110", "first": "In0.4375Ga0.5625Sb", "second": "MgTe"}, "junction": "In₀.₄₃₇₅Ga₀.₅₆₂₅Sb/MgTe on CdSe₀.₂₅Te₀.₇₅(110)", "substrate": "CdSe0.25Te0.75", "face": "110", "method": "VASP. Each layer is strained to the substrate's lattice and relaxed in r²SCAN+rVV10. Its band edges are HSE06's, plus the shift that spin–orbit coupling gives the valence edge in r²SCAN. A superlattice of the two, relaxed in r²SCAN, lines them up. An alloy's conduction edge is the centre of its lowest unfolded valley. Its valence edge comes from the centre of its cell's three top levels, split again by the standard three-band formula, with its parents' calculated splitting under this strain and the cell's own strength of spin–orbit coupling.", "check_against_measurements": {"summary": "Against 14 measured junctions between families, the barrier for holes missed by 0.38 eV on average and by up to 0.75. Ten have germanium or its tin alloy as one side, six of them from one laboratory, and all ten steps came out too large in size. Only two join a III–V to a II–VI, and both came out about 0.2 eV too small. The other two, with silicon and copper chloride, came out 0.6 eV too small, and silicon-rich layers were left out of these rules after that was seen. Ten were measured on (001), where the offset depends on the interface's make-up, and all were calculated on (110). Barriers for electrons missed by 0.34 on average, their changes were no better than predicting none, and the gaps weren't scored.", "properties": {"barrier for holes": {"bar": "missed, with values 0.38 eV off on average against a bar of 0.34, though its error in a change is 0.17 where predicting no change has 0.49", "least_change_taken_as_resolved": "0.65 eV"}}, "failed": {"barrier for electrons": "an error in a change of 0.34 eV, against a bar of 0.17 and 0.33 for predicting no change"}}, "limits": "The atoms are at rest and the interfaces abrupt. Each layer is taken as coherent and uniform, whether or not it could be grown so. This method's gaps are mostly too small, by up to about 0.3 eV in cubic III–V compounds, 0.5 in cubic II–VI ones and 0.9 in ZnO, so it can close a narrow gap that is really open. Real interfaces between families mix and dope each other, which is left out. Against the centre of the top levels in cells of 256 atoms, in r²SCAN without spin–orbit coupling, an alloy's valence edge was mostly within 0.04 eV, but up to 0.12 too low in alloys of very unlike anions, whose highest, partly localised level lay up to 0.18 above it. The small cell also mixes the valleys, so the conduction edge can lie 0.3 eV above the cell's lowest level, and is then uncertain by about 0.1. A layer has next to no gap, so its conduction edge is in doubt.", "definition": "A barrier is the step in energy that a carrier meets in passing from the first layer into the second, as the mean of the superlattice's two interfaces. For electrons it is the second layer's conduction edge less the first's, and for holes the first layer's valence edge less the second's.", "barriers_eV": {"HSE06": {"electrons": 1.462, "holes": 1.72}, "HSE06 with spin–orbit coupling": {"electrons": 1.462, "holes": 1.635}}, "alignment_as_calculated": "of no ordinary type, since a layer has next to no gap", "first_layer": {"material": "In0.4375Ga0.5625Sb", "cell": "one special quasirandom structure of 32 atoms", "unstrained_a_by_Vegards_law_A": 6.292, "mean_strain_in_plane_percent": 2.11, "strain_along_growth_axis_percent": -1.17, "mean_tensile_stress_in_plane_GPa": 2.1, "mean_bond_lengths_A": {"Ga–Sb": 2.694, "In–Sb": 2.833}, "band_gap_eV": {"HSE06": 0.087, "HSE06 with spin–orbit coupling": -0.078}, "HSE06_valleys_above_conduction_edge_eV": {"Γ": [0.0], "L": [0.52, 0.52, 0.79, 0.8], "X": [1.34, 1.34, 1.22], "Δ": [1.27, 1.28, 1.24]}, "splitting_of_top_two_valence_bands_from_its_parents_under_this_strain_eV": 0.173, "small_cells_own_highest_level_above_the_valence_edge_eV": 0.004, "structure_before_relaxing": {"cell_A": [[9.086, 0.0, 0.0], [0.0, 12.85, 0.0], [0.0, 0.0, 8.787]], "symbols": ["In", "Sb", "In", "Sb", "Ga", "Sb", "Ga", "Sb", "In", "Sb", "In", "Sb", "Ga", "Sb", "In", "Sb", "In", "Sb", "Ga", "Sb", "Ga", "Sb", "Ga", "Sb", "Ga", "Sb", "In", "Sb", "Ga", "Sb", "Ga", "Sb"], "positions_A": [[0.0, 0.0, 1.098], [0.0, 1.606, 3.295], [2.272, 3.212, 3.295], [2.272, 4.819, 1.098], [0.0, 0.0, 5.492], [0.0, 1.606, 7.689], [2.272, 3.212, 7.689], [2.272, 4.819, 5.492], [0.0, 6.425, 1.098], [0.0, 8.031, 3.295], [2.272, 9.638, 3.295], [2.272, 11.244, 1.098], [0.0, 6.425, 5.492], [0.0, 8.031, 7.689], [2.272, 9.638, 7.689], [2.272, 11.244, 5.492], [4.543, 0.0, 1.098], [4.543, 1.606, 3.295], [6.815, 3.212, 3.295], [6.815, 4.819, 1.098], [4.543, 0.0, 5.492], [4.543, 1.606, 7.689], [6.815, 3.212, 7.689], [6.815, 4.819, 5.492], [4.543, 6.425, 1.098], [4.543, 8.031, 3.295], [6.815, 9.638, 3.295], [6.815, 11.244, 1.098], [4.543, 6.425, 5.492], [4.543, 8.031, 7.689], [6.815, 9.638, 7.689], [6.815, 11.244, 5.492]]}, "structure_after_relaxing": {"cell_A": [[9.086, 0.0, 0.0], [0.0, 12.85, 0.0], [0.0, 0.0, 8.794]], "symbols": ["In", "Sb", "In", "Sb", "Ga", "Sb", "Ga", "Sb", "In", "Sb", "In", "Sb", "Ga", "Sb", "In", "Sb", "In", "Sb", "Ga", "Sb", "Ga", "Sb", "Ga", "Sb", "Ga", "Sb", "In", "Sb", "Ga", "Sb", "Ga", "Sb"], "positions_A": [[-0.037, 0.023, 1.067], [-0.109, 1.644, 3.38], [2.284, 3.214, 3.341], [2.366, 4.808, 0.999], [-0.037, 0.061, 5.536], [-0.0, 1.75, 7.619], [2.288, 3.24, 7.64], [2.268, 4.932, 5.587], [-0.027, 6.355, 1.066], [0.004, 7.939, 3.4], [2.294, 9.598, 3.364], [2.273, 11.253, 1.103], [-0.034, 6.371, 5.535], [-0.102, 8.048, 7.596], [2.29, 9.599, 7.634], [2.28, 11.457, 5.501], [4.58, 0.024, 1.064], [4.646, 1.62, 3.393], [6.796, 3.218, 3.349], [6.732, 4.706, 1.101], [4.574, 0.051, 5.536], [4.542, 1.727, 7.601], [6.798, 3.226, 7.649], [6.814, 4.83, 5.5], [4.583, 6.353, 1.059], [4.545, 7.854, 3.304], [6.796, 9.589, 3.354], [6.814, 11.139, 0.999], [4.574, 6.363, 5.524], [4.645, 7.964, 7.673], [6.797, 9.6, 7.632], [6.799, 11.343, 5.593]]}}, "second_layer": {"material": "MgTe", "cell": "four atoms", "unstrained_a_by_Vegards_law_A": 6.452, "mean_strain_in_plane_percent": -0.42, "strain_along_growth_axis_percent": 0.35, "mean_tensile_stress_in_plane_GPa": -0.3, "mean_bond_lengths_A": {"Mg–Te": 2.789}, "band_gap_eV": {"HSE06": 3.27, "HSE06 with spin–orbit coupling": 3.019}, "HSE06_valleys_above_conduction_edge_eV": {"Γ": [0.0], "X": [0.25, 0.25, 0.24], "Δ": [0.4, 0.4, 0.4], "L": [0.8, 0.8, 0.76, 0.76]}, "r2SCAN_splitting_of_top_two_valence_bands_eV": 0.022, "structure_before_relaxing": {"cell_A": [[4.543, 0.0, 0.0], [0.0, 6.425, 0.0], [0.0, 0.0, 4.574]], "symbols": ["Mg", "Te", "Mg", "Te"], "positions_A": [[0.0, 0.0, 1.143], [0.0, 1.606, 3.43], [2.272, 3.212, 3.43], [2.272, 4.819, 1.143]]}, "structure_after_relaxing": {"cell_A": [[4.543, 0.0, 0.0], [0.0, 6.425, 0.0], [0.0, 0.0, 4.578]], "symbols": ["Mg", "Te", "Mg", "Te"], "positions_A": [[0.0, 0.002, 1.145], [-0.0, 1.604, 3.434], [2.272, 3.215, 3.434], [2.272, 4.816, 1.145]]}}, "superlattice_before_relaxing": {"cell_A": [[9.086, 0.0, 0.0], [0.0, 12.85, 0.0], [0.0, 0.0, 35.901]], "symbols": ["In", "Sb", "In", "Sb", "Ga", "Sb", "Ga", "Sb", "In", "Sb", "In", "Sb", "Ga", "Sb", "In", "Sb", "In", "Sb", "Ga", "Sb", "Ga", "Sb", "Ga", "Sb", "Ga", "Sb", "In", "Sb", "Ga", "Sb", "Ga", "Sb", "In", "Sb", "In", "Sb", "Ga", "Sb", "Ga", "Sb", "In", "Sb", "In", "Sb", "Ga", "Sb", "In", "Sb", "In", "Sb", "Ga", "Sb", "Ga", "Sb", "Ga", "Sb", "Ga", "Sb", "In", "Sb", "Ga", "Sb", "Ga", "Sb", "Mg", "Te", "Mg", "Te", "Mg", "Te", "Mg", "Te", "Mg", "Te", "Mg", "Te", "Mg", "Te", "Mg", "Te", "Mg", "Te", "Mg", "Te", "Mg", "Te", "Mg", "Te", "Mg", "Te", "Mg", "Te", "Mg", "Te", "Mg", "Te", "Mg", "Te", "Mg", "Te", "Mg", "Te", "Mg", "Te", "Mg", "Te", "Mg", "Te", "Mg", "Te", "Mg", "Te", "Mg", "Te", "Mg", "Te", "Mg", "Te", "Mg", "Te", "Mg", "Te", "Mg", "Te", "Mg", "Te", "Mg", "Te"], "positions_A": [[9.049, 0.023, 1.067], [8.978, 1.644, 3.38], [2.284, 3.214, 3.341], [2.366, 4.808, 0.999], [9.05, 0.061, 5.536], [9.086, 1.75, 7.619], [2.288, 3.24, 7.64], [2.268, 4.932, 5.587], [9.059, 6.355, 1.066], [0.004, 7.939, 3.4], [2.294, 9.598, 3.364], [2.273, 11.253, 1.103], [9.052, 6.371, 5.535], [8.985, 8.048, 7.596], [2.29, 9.599, 7.634], [2.28, 11.457, 5.501], [4.58, 0.024, 1.064], [4.646, 1.62, 3.393], [6.796, 3.218, 3.349], [6.732, 4.706, 1.101], [4.574, 0.051, 5.536], [4.542, 1.727, 7.601], [6.798, 3.226, 7.649], [6.814, 4.83, 5.5], [4.583, 6.353, 1.059], [4.545, 7.854, 3.304], [6.796, 9.589, 3.354], [6.814, 11.139, 0.999], [4.574, 6.363, 5.524], [4.645, 7.964, 7.673], [6.797, 9.6, 7.632], [6.799, 11.343, 5.593], [9.049, 0.023, 9.861], [8.978, 1.644, 12.174], [2.284, 3.214, 12.134], [2.366, 4.808, 9.793], [9.05, 0.061, 14.33], [9.086, 1.75, 16.412], [2.288, 3.24, 16.434], [2.268, 4.932, 14.381], [9.059, 6.355, 9.86], [0.004, 7.939, 12.194], [2.294, 9.598, 12.158], [2.273, 11.253, 9.897], [9.052, 6.371, 14.329], [8.985, 8.048, 16.389], [2.29, 9.599, 16.428], [2.28, 11.457, 14.295], [4.58, 0.024, 9.858], [4.646, 1.62, 12.187], [6.796, 3.218, 12.143], [6.732, 4.706, 9.894], [4.574, 0.051, 14.329], [4.542, 1.727, 16.395], [6.798, 3.226, 16.443], [6.814, 4.83, 14.294], [4.583, 6.353, 9.852], [4.545, 7.854, 12.098], [6.796, 9.589, 12.148], [6.814, 11.139, 9.793], [4.574, 6.363, 14.318], [4.645, 7.964, 16.467], [6.797, 9.6, 16.426], [6.799, 11.343, 14.387], [0.0, 0.002, 18.732], [0.0, 1.604, 21.021], [2.272, 3.215, 21.021], [2.272, 4.816, 18.732], [0.0, 0.002, 23.311], [0.0, 1.604, 25.6], [2.272, 3.215, 25.6], [2.272, 4.816, 23.311], [0.0, 0.002, 27.889], [0.0, 1.604, 30.178], [2.272, 3.215, 30.178], [2.272, 4.816, 27.889], [0.0, 0.002, 32.467], [0.0, 1.604, 34.757], [2.272, 3.215, 34.756], [2.272, 4.816, 32.467], [0.0, 6.427, 18.732], [0.0, 8.029, 21.021], [2.272, 9.64, 21.021], [2.272, 11.242, 18.732], [0.0, 6.427, 23.311], [0.0, 8.029, 25.6], [2.272, 9.64, 25.6], [2.272, 11.242, 23.311], [0.0, 6.427, 27.889], [0.0, 8.029, 30.178], [2.272, 9.64, 30.178], [2.272, 11.242, 27.889], [0.0, 6.427, 32.467], [0.0, 8.029, 34.757], [2.272, 9.64, 34.756], [2.272, 11.242, 32.467], [4.543, 0.002, 18.732], [4.543, 1.604, 21.021], [6.815, 3.215, 21.021], [6.815, 4.816, 18.732], [4.543, 0.002, 23.311], [4.543, 1.604, 25.6], [6.815, 3.215, 25.6], [6.815, 4.816, 23.311], [4.543, 0.002, 27.889], [4.543, 1.604, 30.178], [6.815, 3.215, 30.178], [6.815, 4.816, 27.889], [4.543, 0.002, 32.467], [4.543, 1.604, 34.757], [6.815, 3.215, 34.756], [6.815, 4.816, 32.467], [4.543, 6.427, 18.732], [4.543, 8.029, 21.021], [6.815, 9.64, 21.021], [6.815, 11.242, 18.732], [4.543, 6.427, 23.311], [4.543, 8.029, 25.6], [6.815, 9.64, 25.6], [6.815, 11.242, 23.311], [4.543, 6.427, 27.889], [4.543, 8.029, 30.178], [6.815, 9.64, 30.178], [6.815, 11.242, 27.889], [4.543, 6.427, 32.467], [4.543, 8.029, 34.757], [6.815, 9.64, 34.756], [6.815, 11.242, 32.467]]}, "superlattice_after_relaxing": {"cell_A": [[9.086, 0.0, 0.0], [0.0, 12.85, 0.0], [0.0, 0.0, 35.901]], "symbols": ["In", "Sb", "In", "Sb", "Ga", "Sb", "Ga", "Sb", "In", "Sb", "In", "Sb", "Ga", "Sb", "In", "Sb", "In", "Sb", "Ga", "Sb", "Ga", "Sb", "Ga", "Sb", "Ga", "Sb", "In", "Sb", "Ga", "Sb", "Ga", "Sb", "In", "Sb", "In", "Sb", "Ga", "Sb", "Ga", "Sb", "In", "Sb", "In", "Sb", "Ga", "Sb", "In", "Sb", "In", "Sb", "Ga", "Sb", "Ga", "Sb", "Ga", "Sb", "Ga", "Sb", "In", "Sb", "Ga", "Sb", "Ga", "Sb", "Mg", "Te", "Mg", "Te", "Mg", "Te", "Mg", "Te", "Mg", "Te", "Mg", "Te", "Mg", "Te", "Mg", "Te", "Mg", "Te", "Mg", "Te", "Mg", "Te", "Mg", "Te", "Mg", "Te", "Mg", "Te", "Mg", "Te", "Mg", "Te", "Mg", "Te", "Mg", "Te", "Mg", "Te", "Mg", "Te", "Mg", "Te", "Mg", "Te", "Mg", "Te", "Mg", "Te", "Mg", "Te", "Mg", "Te", "Mg", "Te", "Mg", "Te", "Mg", "Te", "Mg", "Te", "Mg", "Te", "Mg", "Te"], "positions_A": [[9.064, 0.001, 1.2], [8.982, 1.769, 3.396], [2.28, 3.342, 3.373], [2.374, 4.858, 1.004], [9.05, 0.179, 5.554], [9.087, 1.858, 7.646], [2.288, 3.351, 7.685], [2.267, 5.043, 5.629], [9.077, 6.351, 1.215], [0.004, 8.085, 3.427], [2.29, 9.753, 3.334], [2.271, 11.256, 0.966], [9.05, 6.491, 5.554], [8.984, 8.159, 7.626], [2.289, 9.717, 7.653], [2.279, 11.57, 5.51], [4.565, -0.003, 1.195], [4.638, 1.746, 3.409], [6.795, 3.347, 3.379], [6.714, 4.79, 1.134], [4.573, 0.167, 5.554], [4.543, 1.835, 7.633], [6.8, 3.337, 7.691], [6.813, 4.937, 5.542], [4.552, 6.359, 1.263], [4.539, 8.01, 3.365], [6.797, 9.736, 3.368], [6.815, 11.204, 0.975], [4.573, 6.478, 5.557], [4.643, 8.079, 7.702], [6.796, 9.715, 7.67], [6.8, 11.458, 5.628], [9.049, 0.128, 9.89], [8.98, 1.765, 12.198], [2.288, 3.331, 12.193], [2.367, 4.917, 9.84], [9.051, 0.198, 14.359], [9.086, 1.748, 16.52], [2.27, 3.228, 16.395], [2.269, 5.046, 14.452], [9.063, 6.469, 9.897], [0.008, 8.038, 12.245], [2.297, 9.706, 12.212], [2.271, 11.354, 9.935], [9.052, 6.502, 14.408], [8.979, 8.103, 16.525], [2.265, 9.654, 16.376], [2.275, 11.593, 14.336], [4.578, 0.129, 9.897], [4.646, 1.729, 12.23], [6.793, 3.334, 12.177], [6.733, 4.822, 9.929], [4.577, 0.189, 14.398], [4.542, 1.757, 16.537], [6.815, 3.209, 16.359], [6.815, 4.946, 14.328], [4.582, 6.461, 9.872], [4.542, 7.954, 12.114], [6.796, 9.686, 12.2], [6.813, 11.244, 9.842], [4.575, 6.496, 14.35], [4.645, 8.107, 16.467], [6.816, 9.666, 16.368], [6.81, 11.478, 14.414], [-0.018, -0.024, 18.712], [-0.005, 1.51, 21.042], [2.271, 3.112, 20.99], [2.272, 4.724, 18.69], [-0.002, -0.1, 23.31], [-0.001, 1.511, 25.581], [2.272, 3.12, 25.552], [2.272, 4.72, 23.269], [-0.001, -0.093, 27.859], [0.0, 1.492, 30.15], [2.272, 3.105, 30.1], [2.274, 4.719, 27.832], [0.004, -0.115, 32.436], [-0.002, 1.582, 34.672], [2.297, 3.175, 34.67], [2.275, 4.723, 32.358], [-0.021, 6.359, 18.717], [-0.002, 7.92, 21.028], [2.273, 9.525, 21.036], [2.271, 11.214, 18.815], [-0.0, 6.328, 23.306], [-0.001, 7.932, 25.578], [2.273, 9.538, 25.579], [2.272, 11.14, 23.305], [-0.001, 6.325, 27.852], [-0.0, 7.931, 30.125], [2.274, 9.535, 30.114], [2.273, 11.148, 27.847], [0.001, 6.314, 32.395], [-0.0, 7.925, 34.674], [2.297, 9.52, 34.691], [2.275, 11.115, 32.398], [4.558, -0.022, 18.72], [4.547, 1.511, 21.047], [6.813, 3.114, 20.994], [6.812, 4.687, 18.669], [4.545, -0.101, 23.31], [4.545, 1.512, 25.576], [6.815, 3.124, 25.56], [6.814, 4.722, 23.274], [4.546, -0.093, 27.85], [4.546, 1.499, 30.132], [6.817, 3.109, 30.128], [6.814, 4.715, 27.849], [4.544, -0.127, 32.397], [4.548, 1.534, 34.641], [6.792, 3.184, 34.726], [6.814, 4.72, 32.399], [4.562, 6.367, 18.679], [4.544, 7.913, 21.01], [6.812, 9.529, 20.979], [6.811, 11.139, 18.677], [4.543, 6.332, 23.302], [4.545, 7.926, 25.588], [6.814, 9.541, 25.551], [6.814, 11.134, 23.262], [4.546, 6.331, 27.878], [4.546, 7.925, 30.173], [6.815, 9.538, 30.103], [6.815, 11.144, 27.829], [4.545, 6.32, 32.465], [4.554, 7.842, 34.834], [6.797, 9.515, 34.668], [6.816, 11.122, 32.388]]}, "run_times": ["r²SCAN+rVV10 relaxation of a strained layer in VASP, 2 runs (4 to 32 atoms): 49 to 2,992 s each on 16 vCPUs (AMD EPYC, Intel Xeon).", "r²SCAN and HSE06 levels of a strained layer in VASP, 2 runs (4 to 32 atoms): 82 to 4,059 s each on 16 vCPUs (AMD EPYC, Intel Xeon).", "r²SCAN levels of a strained layer, without and with spin–orbit coupling, in VASP, 2 runs (4 to 32 atoms): 68 to 1,152 s each on 16 vCPUs (AMD EPYC, Intel Xeon).", "r²SCAN relaxation of the superlattice in VASP (128 atoms): 2,232 s on 60 vCPUs (Intel Xeon)."]}